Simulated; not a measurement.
{"formula": "V2O5", "space_group": "Pmmn", "property": "refractive index and optical absorption", "method": {"name": "r²SCAN+rVV10 by independent particles, moved to HSE06's gap, without excitons, local fields, phonons or spin–orbit coupling", "program": "dft", "known_error": "In our tests on 54 crystals with direct gaps over 1.2 eV, it missed the refractive index measured below the gap by 3% on average, while Abbe numbers were about a quarter too high, and absorption near the edge was often only half the measured."}, "notes": ["The onsets share the error of HSE06's gap. In our tests on 25 oxides of early transition metals to which it gave 2 to 4 eV, HSE06 missed the measured gap, mostly an edge of absorption, by 0.4 eV on average, and was usually too wide.", "Coordinates of k are in the reciprocal axes of the conventional cell.", "The remaining notes are on the crystal's structure and ground state.", "A real form can lie above another if it is made at high pressure or temperature. DFT can also misrank two forms, as r²SCAN puts rutile above anatase, and hcp Co above bcc.", "In our tests on thirteen oxides of pentavalent V, the gap in r²SCAN was from 13% narrower than the measured one to 30% wider, and more often wider."], "caution": "The crystal's structure or ground state is in some doubt; see the notes after the results.", "structure": {"origin_choice": 2, "cell": {"a": 3.535, "b": 11.564, "c": 4.222}, "sites": [["V", "4e", 0.25, 0.1018, 0.1119], ["O", "2a", 0.25, 0.25, 1.0065], ["O", "4e", 0.25, 0.1032, 0.4853], ["O", "4e", 0.25, 0.5687, 0.9962]], "relaxed_in": "r²SCAN+rVV10", "starting_structure": "a calculated one from the Materials Project"}, "values": {"refractive_index_at_long_wavelengths": 2.27, "electronic_permittivity": 5.13, "refractive_index_at_589_nm": 2.37, "refractive_index_at_589_nm_by_polarisation": {"along a": 2.32, "along b": 2.42, "along c": 2.38}, "birefringence_at_long_wavelengths": 0.087, "birefringence_at_589_nm": 0.105, "abbe_number": 16, "onset_of_direct_absorption_at_1_per_μm_eV": 3.8, "onset_above_band_gap_eV": 0.53, "onset_of_direct_absorption_at_10_per_μm_eV": 3.92, "direct_absorption_at_589_nm_per_μm": 0, "efficiency_of_an_ideal_solar_cell_0.5_μm_thick_by_direct_absorption_percent": 0.3}, "measured": ["The measured optical gap is 2.35 eV, at an unstated temperature, from Tauc plots of absorption spectra, on a single crystal, taken here to be of the form with space group Pmmn (quoted by Gorelov et al., arXiv:2204.13580, 2022).", "A measured optical gap includes the effect of vibrations, which usually narrow it, by as much as 1 eV in the widest gaps. The exciton's binding lowers it too, and only some calculations include that. It can lie above a calculated one where the gap is indirect or forbidden, or where it is read from a Tauc plot, which depends on the kind of transition that is assumed.", "Measured: electronic permittivity 4.", "Measured: refractive index 2.42."], "ground_state": {"method": "r²SCAN+rVV10", "program": "dft", "energy_above_hull_meV_per_atom": 13, "magnetic_order": "none"}, "notes_on_the_results": {"notes": ["Every transition is moved up by 1.26 eV, which makes the least direct gap 3.63 eV, as in HSE06. The band gap in HSE06 is 3.26 eV, and without phonons nothing is absorbed between the two.", "The transition across r²SCAN+rVV10's least direct gap, at the zone-boundary point k = (0, 0, 0.5), is forbidden or nearly so: its Kane energy 2|p|²/m is under 0.01 eV. The first transition at that point whose mean Kane energy is 1 eV or more lies 1.97 eV higher.", "The polarisations' onsets lie close together: their spread, from where one reaches 1 per μm to where all do, is 0.08 eV.", "Up to 11 eV, the mean ε₂, smoothed, has peaks of 6.8 at 4.2 eV, 9.8 at 5.6 eV and 6.7 at 8.2 eV.", "The remaining notes are on the crystal's structure and ground state.", "The crystal's relaxation moved far from the starting structure.", "The crystal lies 13 meV per atom above another structure of this formula, one from our own calculations in space group P4/n."]}, "run_times": {"this_property": ["HSE06 single point with band energies (14 atoms, 64 k-points, bands at 3 k-points): 36 s on 16 vCPUs (AMD EPYC).", "r²SCAN+rVV10 single point with independent-particle optics, 2 runs (14 atoms, 100 k-points): 13 s (1 k-point for the optics, 40 empty bands) and 2.3 min (60 empty bands) on 4 vCPUs (AMD EPYC).", "Together these used 20 vCPU-minutes."]}}